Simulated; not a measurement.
{"formula": "Nb6MnFe", "space_group": "I4/mmm", "property": "magnetic ordering temperature, exchange couplings and magnons", "method": {"name": "r²SCAN linear response, with a classical Monte Carlo", "program": "The DFT code and UppASD 6.0.2"}, "notes": ["The spins are turned slightly, with all the electrons free to relax, and the energy is mapped on E = −Σ J e·e over pairs of unit vectors, so a positive J favours parallel spins.", "The Curie–Weiss temperature is much rougher than an ordering temperature, and can have the wrong sign where couplings compete.", "A coupling's neighbours are the number of such pairs that an atom of its first site has, on average.", "An element's sites are numbered as they come in the structure.", "The remaining notes are on the crystal's structure and ground state.", "r²SCAN puts the magnetic metals Cr, Fe and Co too low in energy beside many of their compounds, so one that has been made can seem unstable, most of all where that element is among its competing phases.", "r²SCAN can give a metal moments that are too large, or that the real one lacks, and can choose the wrong order."], "caution": "Some of these results are doubtful; see the notes after them.", "structure": {"cell": {"a": 4.568, "c": 12.764}, "sites": [["Nb", "4e", 0, 0, 0.2475], ["Nb", "8g", 0, 0.5, 0.1205], ["Mn", "2a", 0, 0, 0], ["Fe", "2b", 0, 0, 0.5]], "relaxed_in": "r²SCAN", "starting_structure": "a calculated one from the Alexandria database"}, "values": {"neel_temperature_K": 679, "mean_field_temperature_K": 930, "curie_weiss_temperature_K": 609, "model_keeps_the_order": true, "magnon_bandwidth_meV": 335, "fastest_magnon_speed_km_per_s": 34, "mean_spins_by_hirshfeld_partitioning_μB": {"Mn": 2.6, "Fe": 2.13}, "chief_couplings": [{"pair": "Mn–Fe", "distance_Å": 3.23, "neighbours": 4, "spins": "parallel", "J_meV": 47.6}, {"pair": "Mn–Fe", "distance_Å": 6.38, "neighbours": 2, "spins": "opposed", "J_meV": 7.3}, {"pair": "Mn–Fe", "distance_Å": 7.85, "neighbours": 8, "spins": "opposed", "J_meV": -2.8}, {"pair": "Mn–Mn", "distance_Å": 4.57, "neighbours": 4, "spins": "parallel", "J_meV": -8.4}, {"pair": "Mn–Mn", "distance_Å": 6.46, "neighbours": 4, "spins": "parallel", "J_meV": 12.8}, {"pair": "Fe–Fe", "distance_Å": 6.46, "neighbours": 4, "spins": "parallel", "J_meV": 8.7}]}, "ground_state": {"method": "r²SCAN", "program": "dft", "energy_above_hull_meV_per_atom": 73, "magnetic_order": "antiferromagnetic"}, "notes_on_the_results": {"notes": ["In this calculation it is a metal. The moment on Nb2 (0.59 μB) counts as induced, and not as a spin. Induced moments are by Hirshfeld's partitioning. The spins of Mn and Fe are given the atoms' own moments, by Hirshfeld's partitioning, since the DFT code's figure for the moment that turns with each is much smaller, or of the other sign. The magnons depend on that choice, and are rough.", "All of one atom's couplings add up to: Mn +237, Fe +244 meV. In such a sum each counts as positive where it favours this order. The model fades them out between 12 and 24 Å, and each sum is of the faded ones, though the chief couplings are given whole. In the model, parallel spins lie 38 meV per spin above this order, with the structure held.", "In the model this order is stable against every small turn, so no spiral, canting or other order lies lower.", "The magnons are from linear spin-wave theory without anisotropy. The long waves' speed in the slowest direction couldn't be settled. The higher magnons would be broadened by the electrons' spin flips.", "The response is on a k-mesh of 432 points, with a smearing of 0.1 eV.", "A metal's distant couplings converge slowly. In our test on 142 metals of up to 16 atoms, by the force theorem, a k-mesh 1.5 times as fine, with the couplings faded out by 36 Å, changed the mean-field temperature by a median 1%. It changed those stiffnesses and magnon speeds that we would give as values by a median 3%, and one in ten by over 14%, and it reversed the order's stability against small turns in 9 of the metals."]}, "run_times": {"this_property": ["r²SCAN single point (16 atoms, 72 k-points, spin-polarised, light settings): 18 s on 4 vCPUs (AMD EPYC).", "r²SCAN single point with exchange couplings (16 atoms, 432 k-points, spin-polarised): 19 min on 16 vCPUs (Intel Xeon).", "UppASD, classical Heisenberg Monte Carlo temperature scan with the model's ground state and spin waves (4 spins and 1,756 couplings per cell, supercells of some thousands of spins): 8.6 min on 2 vCPUs (AMD EPYC).", "Together these used 5.3 vCPU-hours."]}}